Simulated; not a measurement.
{"formula": "PdPt2Sn4", "space_group": "R-3m", "property": "electron–phonon coupling and superconductivity", "method": {"name": "Harmonic phonons and their coupling to the electrons by linear response in r²SCAN, without spin–orbit coupling, and then the isotropic Eliashberg equations, with an assumed μ* of 0.13, the conventional value (arXiv:cond-mat/9604124), which we take at the phonons' root mean square energy", "program": "dft", "known_error": "In our tests on 39 superconductors it gave 0.3 to 5.5 times the measured transition temperature, and typically 1.3 times, on 20 its λ was typically 1.5 times the value inferred from experiment, and a few metals that hardly superconduct, or don't, got transitions of up to 12 K."}, "notes": ["The mesh of phonons stands for a supercell 14 Å wide. The electrons' smearing of 0.4 eV, with which the phonons were calculated, can hide a weak charge-density wave. For the sums over the Fermi surface, the phonons and their coupling were interpolated onto a much denser mesh.", "Spin–orbit coupling is left out, which may matter with Pt.", "A transition temperature of zero means that none was found down to 0.1 K.", "Our own script gets the gap at 0 K, which is Δ and not 2Δ, from the isotropic transition by Mitrović's fit, the coherence length from that gap, and the penetration depth from λ and the plasma energy, as means over directions for a crystal without defects."], "caution": "Some of these results are doubtful; see the notes after them.", "structure": {"cell": {"a": 4.296, "c": 27.89}, "sites": [["Pd", "3a", 0, 0, 0], ["Pt", "6c", 0, 0, 0.0984], ["Sn", "6c", 0, 0, 0.2001], ["Sn", "6c", 0, 0, 0.3808]], "relaxed_in": "r²SCAN", "starting_structure": "a calculated one from the Alexandria database"}, "values": {"electron_phonon_coupling_lambda": 0.4, "lambda_by_the_element_that_moves": {"Pd": 0.06, "Pt": 0.14, "Sn": 0.2}, "three_lowest_branches_share_of_lambda_percent": 36, "most_strongly_coupled_share_of_the_zone_that_gives_half_of_lambda_percent": 39, "superconducting_temperature_K": 0.18, "superconducting_temperature_at_other_mu_star_K": {"0.10": 0.42, "0.16": 0}, "superconducting_temperature_anisotropic_K": 0.2, "superconducting_temperature_by_mcmillans_formula_K": 0.21, "superconducting_temperature_by_allen_and_dynes_formula_K": 0.22, "superconducting_gap_meV": 0.028, "london_penetration_depth_nm": 38, "coherence_length_nm": 5500, "sommerfeld_coefficient_with_phonon_enhancement_mJ_per_K2_per_mol_of_formula_units": 7.1, "states_of_both_spins_at_fermi_level_per_eV_per_atom": 0.31, "plasma_energy_eV": 6.2, "root_mean_square_fermi_speed_1e6_m_per_s": 1.01, "coupling_weighted_logarithmic_mean_phonon_energy_meV": 9.2, "coupling_weighted_root_mean_square_phonon_energy_meV": 12, "lambda_times_mean_square_phonon_energy_meV2": 54, "phonon_energy_below_which_half_of_lambda_lies_meV": 8.4, "highest_phonon_energy_meV": 25}, "ground_state": {"method": "r²SCAN", "program": "dft", "energy_above_hull_meV_per_atom": 7, "magnetic_order": "none"}, "notes_on_the_results": {"notes": ["The anisotropic transition temperature is from equations that let the gap vary over the Fermi surface, and follow the density of states away from the Fermi level. At a quarter of that temperature, the middle 90% of the states at the Fermi level have gaps of 0.023 to 0.039 meV, a spread of 56% of their mean. With a transition under 1 K, that spread is unsure, and isn't among the values.", "With an eighth of the points on the mesh for the Fermi surface, λ comes out within 1%, and the transition within 0.1 K. The full mesh's density of states is within 3% of the converged one. The phonons' own mesh wasn't refined. At q = (0, 0, 1.5) and q = (0.5, 0, 0.5) in the reciprocal axes of the cell that is given, where a distortion would double the primitive cell, the phonons are merely interpolated, so an instability there could be missed."]}, "run_times": {"this_property": ["r²SCAN single point, 2 runs (7 atoms): 4 s (81 k-points) and 17 s (722 k-points) on 4 vCPUs (Intel Xeon).", "r²SCAN relaxation, 2 runs (7 atoms, 4 steps): 8 s (338 k-points) and 8 s (722 k-points) on 16 vCPUs (Intel Xeon).", "r²SCAN DFPT electron–phonon coupling with its ground state, Boltzmann resistivity and Eliashberg equations (7 atoms, 128 k-points, 16-point q-mesh, 3,456-point fine k- and q-mesh): 12 min on 60 vCPUs (Intel Xeon).", "Together these used 12 vCPU-hours."]}}